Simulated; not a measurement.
{"formula": "Nb2Se9", "space_group": "P-1", "property": "dielectric response", "method": {"name": "r²SCAN perturbation theory for the field, and r²SCAN+rVV10 finite displacements for the vibrations, at 0 K", "program": "dft"}, "notes": ["In our tests on crystals that have gaps under 1.5 eV and no Pb or Bi, the electronic permittivity was up to 40% off.", "The indices and the reflectance, at normal incidence, hold well below the gap and above the vibrations, and the polarisability is by Clausius and Mossotti's relation. A single permittivity is a mean over directions, and the single index and the reflectance follow from the mean electronic permittivity. The principal indices are listed lowest first, and the birefringence is their spread.", "Tensors have x along a and y in the plane of a and b, and a Born tensor is that of the atom at its site's listed position, with a row for each direction of the field. An element's sites are numbered in the structure's order.", "The listed frequencies are harmonic, at Γ and transverse, with each degenerate set given once. Stability away from Γ wasn't calculated."], "caution": "Some of these results are doubtful; see the notes after them.", "structure": {"cell": {"a": 8.213, "b": 8.351, "c": 8.464, "alpha": 98.83, "beta": 94.66, "gamma": 91.96}, "sites": [["Nb", "2i", 0.0838, 0.1375, 0.1023], ["Nb", "2i", 0.4109, 0.4022, 0.3626], ["Se", "2i", 0.0515, 0.5936, 0.7793], ["Se", "2i", 0.0759, 0.8405, 0.1747], ["Se", "2i", 0.1089, 0.2878, 0.4146], ["Se", "2i", 0.1666, 0.0258, 0.8104], ["Se", "2i", 0.2303, 0.4265, 0.0884], ["Se", "2i", 0.311, 0.6824, 0.5046], ["Se", "2i", 0.4046, 0.0954, 0.1913], ["Se", "2i", 0.4646, 0.3039, 0.6445], ["Se", "2i", 0.4734, 0.6889, 0.917]], "relaxed_in": "r²SCAN+rVV10", "starting_structure": "a calculated one from the Materials Project"}, "values": {"static_permittivity": 12.7, "electronic_permittivity": 8.49, "ionic_permittivity": 4.18, "refractive_index": 2.91, "principal_refractive_indices": [2.61, 2.823, 3.269], "birefringence": 0.659, "reflectance_below_the_gap": 0.239, "electronic_polarisability_Å3_per_formula_unit": 48.7, "static_permittivity_tensor": [[21.5, 0.41, -1.0], [0.41, 7.9, 1.01], [-1.0, 1.01, 8.61]], "electronic_permittivity_tensor": [[10.1, 0.88, 0.74], [0.88, 7.51, 0.84], [0.74, 0.84, 7.88]], "born_charges_e": [{"site": "Nb1", "mean": 1.05, "tensor": [[0.76, 0.33, 0.45], [0.3, 1.42, 1.2], [0.17, 0.76, 0.96]]}, {"site": "Nb2", "mean": 1.03, "tensor": [[0.76, 0.35, 0.69], [0.13, 0.63, 0.53], [0.4, 1.13, 1.68]]}, {"site": "Se1", "mean": -0.63, "tensor": [[-2.01, -0.52, 1.54], [0.08, -0.15, -0.68], [0.79, -0.59, 0.26]]}, {"site": "Se2", "mean": 0.03, "tensor": [[-0.03, 0.02, -0.14], [0.18, 0.11, 0.01], [-0.3, 0.09, 0]]}, {"site": "Se3", "mean": -0.48, "tensor": [[-0.34, -0.06, -0.09], [-0.03, -0.32, -0.51], [-0.19, -0.1, -0.76]]}, {"site": "Se4", "mean": -0.16, "tensor": [[0.1, -0.54, -0.07], [-0.66, -0.15, -0.1], [0.33, -0.08, -0.41]]}, {"site": "Se5", "mean": 0.4, "tensor": [[2.96, -0.69, -1.55], [-0.47, -0.95, 0.25], [-1.21, 0.19, -0.82]]}, {"site": "Se6", "mean": 0.08, "tensor": [[0.51, 0.17, -0.93], [0.39, -0.33, -0.29], [-0.66, -0.36, 0.06]]}, {"site": "Se7", "mean": -0.42, "tensor": [[-0.38, -0.1, 0], [0.03, -0.43, -0.21], [-0.01, -0.54, -0.44]]}, {"site": "Se8", "mean": -0.23, "tensor": [[-0.4, 0.01, 0.11], [-0.24, -0.13, 0.15], [0.19, 0, -0.15]]}, {"site": "Se9", "mean": -0.67, "tensor": [[-1.93, 1.02, 0.01], [0.3, 0.3, -0.35], [0.51, -0.51, -0.38]]}], "infrared_active_frequencies_cm-1": [36, 45, 60, 74, 85, 89, 100, 104, 111, 128, 133, 139, 140, 145, 158, 160, 163, 170, 177, 188, 241, 248, 254, 260, 267, 273, 283, 287, 323, 326], "permittivity_that_each_adds": [0.16, 1.07, 0.52, 1.63, 0.08, 0.39, 0.02, 0.02, 0.0, 0.0, 0.02, 0.0, 0.0, 0.01, 0.05, 0.01, 0.01, 0.01, 0.01, 0.01, 0.02, 0.06, 0.03, 0.0, 0.01, 0.0, 0.0, 0.05, 0.01, 0.0], "other_optical_frequencies_cm-1": [24, 47, 53, 60, 67, 88, 97, 98, 106, 111, 120, 121, 134, 138, 144, 153, 158, 160, 166, 174, 174, 176, 188, 252, 254, 266, 268, 280, 285, 292, 298, 324, 327], "highest_polar_longitudinal_frequency_cm-1": 326}, "ground_state": {"method": "r²SCAN+rVV10", "program": "dft", "energy_above_hull_meV_per_atom": 0, "magnetic_order": "none"}, "notes_on_the_results": {"notes": ["The least direct gap is only 0.95 eV in r²SCAN, whose gaps are usually too narrow, so the electronic permittivity and the figures that follow from it may be too large. In our tests r²SCAN's ε∞ was 7% above measurement in GaAs, but 29% in Cu₂O, whose band edge has d states.", "Of the 4.18 that the ions add to the mean permittivity, 1.63 comes from the vibration at 74 cm⁻¹ (kinetic energy 87% Se and 13% Nb), 1.07 from that at 45 cm⁻¹ (86% Se and 14% Nb) and 0.52 from that at 60 cm⁻¹ (98% Se). The lowest vibration that adds 0.1 or more is at 36 cm⁻¹ (88% Se and 12% Nb), and adds 0.16. The polar vibrations' mean frequency, weighted by what each adds and taken over inverse squares, is 60 cm⁻¹.", "The lowest optical vibration's kinetic energy is 99% Se, and the highest one's 66% Se and 34% Nb.", "The structure's symmetry forbids piezoelectricity.", "The remaining notes are on the crystal's structure and ground state.", "At its size, the gap in r²SCAN+rVV10 is typically 20 to 40% too narrow, by our tests, and can be under half the real one."], "on_the_method": {"known_error": "In our tests against measurements, in r²SCAN, electronic permittivities over 5, in transition metals' compounds, were typically 16% too high (12 crystals), and static ones under 20 in those compounds were 13% off (10, mostly measured at room temperature)."}}, "run_times": {"this_property": ["r²SCAN+rVV10 finite-difference Γ-point phonons with their ground state (22 atoms, 48 k-points): 36 s on one H100 GPU.", "r²SCAN DFPT permittivity and Born charges with their ground state (22 atoms, 48 k-points, 48-point k-mesh for the density and further k-points of its own for the field's response): 2.5 min on 16 vCPUs (AMD EPYC).", "Together these used 39 vCPU-minutes and 36 s of an H100."]}}